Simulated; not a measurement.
{"formula": "MoCoP", "space_group": "Pnma", "property": "magnetic moments under pressure", "method": {"name": "r²SCAN, from cells of slightly less and more volume with the shape and atoms relaxed, at 0 K", "program": "dft", "known_error": "In our tests of r²SCAN on three strongly magnetic metals, the net moment's fall with pressure was within 12% of the measured one in two of them, but three times too small in YFe₂, and in 29 crystals whose d ln m/d ln V was 1 or more, another meta-GGA found no magnetic order in half, and typically differed by a factor of two in the rest."}, "caution": "The crystal's structure or ground state is in some doubt; see the notes after the results.", "structure": {"cell": {"a": 5.791, "b": 3.71, "c": 6.676}, "sites": [["Mo", "4c", 0.0315, 0.25, 0.1694], ["Co", "4c", 0.1396, 0.25, 0.5668], ["P", "4c", 0.2674, 0.25, 0.8808]], "relaxed_in": "r²SCAN", "starting_structure": "a calculated one from the Materials Project"}, "values": {"log_moment_slope_with_log_volume": 9.89, "hydrostatic_bulk_modulus_GPa": 264}, "ground_state": {"method": "r²SCAN", "program": "dft", "energy_above_hull_meV_per_atom": 0, "magnetic_order": "ferromagnetic", "kind_of_order_is_decided_in_this_method": false}, "notes_on_the_results": {"notes": ["With 2% less and more volume (steps of 0.02 in ln V), and the shape and atoms relaxed, in the same magnetic order, the pressure changes by +5.52 and −5.03 GPa, which is a bulk modulus of 264 GPa. Each 1% of volume changes a by 0.36%, b by 0.33% and c by 0.31%.", "The integral of the spin density's size, which is 0.22 μB per atom, changes by −21.35% when squeezed and by +18.20% when stretched, so d ln m/d ln V is 9.89. The net moment changes by −0.015 and +0.004 μB per formula unit.", "The remaining notes are on the crystal's structure and ground state.", "The magnetic order is undecided, since the lowest states are too close to rank with confidence. DFT often gives a metal weak moments that the real one lacks, so this one's may not be real."]}, "run_times": {"this_property": ["r²SCAN relaxation in a fixed cell, 6 runs (12 atoms, 600 k-points, spin-polarised): from 24 s (2 steps) to 49 s (5 steps) on 16 vCPUs (AMD EPYC), summing to 3.5 min."]}}